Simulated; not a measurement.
{"formula": "PBr5", "space_group": "Pbcm", "property": "band gap", "method": {"name": "HSE06, without phonons or spin–orbit coupling, but for the values that name the coupling", "program": "dft", "known_error": "In our tests on 150 semiconductors to which it gave 1 to 4 eV, HSE06 missed the measured gap by 0.3 eV on average, and was up to about 1 eV too narrow in ionic ones."}, "notes": ["In our tests on 16 gaps under 4 eV, HSE06 with the coupling was 0.2 eV narrower than measured on average, and it can be 1 eV narrower in an ionic crystal.", "Coordinates of k are in the reciprocal axes of the conventional cell."], "caution": "The crystal's structure or ground state is in some doubt; see the notes after the results.", "values": {"band_gap_eV": 2.78, "gap_type": "indirect", "valence_top_at": "Γ", "conduction_bottom_at": "zone-boundary point k = (0.5, 0, 0)", "least_direct_gap_eV": 2.87, "least_direct_gap_at": "zone-boundary point k = (0.5, 0, 0)", "band_gap_with_spin_orbit_eV": 2.72}, "structure": {"cell": {"a": 5.62, "b": 17.193, "c": 8.104}, "sites": [["P", "4d", 0.0317, 0.1365, 0.25], ["Br", "4d", 0.1658, 0.7464, 0.25], ["Br", "4d", 0.2154, 0.5398, 0.25], ["Br", "4d", 0.3914, 0.9076, 0.25], ["Br", "8e", 0.2594, 0.1289, 0.0324]], "relaxed_in": "r²SCAN+rVV10", "starting_structure": "a measured one from the Crystallography Open Database"}, "ground_state": {"method": "r²SCAN+rVV10", "program": "dft", "energy_above_hull_meV_per_atom": 0, "band_gap_eV": 2.16, "magnetic_order": "none"}, "notes_on_the_results": {"notes": ["The gap with spin–orbit coupling is HSE06's, less the 0.06 eV that the coupling takes from the gap in r²SCAN on this structure.", "The remaining notes are on the crystal's structure and ground state.", "Learned potentials relaxed some other structures of this formula and put them higher, and DFT didn't calculate them, so one may still be lower."]}, "run_times": {"this_property": ["HSE06 single point with band energies (24 atoms, 18 k-points, bands at 8 k-points): 45 s on 32 vCPUs (AMD EPYC).", "r²SCAN single point (24 atoms, 12 k-points): 12 s on 4 vCPUs (AMD EPYC).", "r²SCAN single point (24 atoms, 60 k-points): 14 s on 16 vCPUs (AMD EPYC).", "r²SCAN single point with band energies, 3 runs (24 atoms, 12 k-points): from 9 s (bands at 10 k-points) to 13 s (bands at 37 k-points) on 16 vCPUs (AMD EPYC), summing to 34 s.", "r²SCAN+SOC single point with band energies (24 atoms, 12 k-points, with a search for the band edges over many further k-points): 21 s on 16 vCPUs (AMD EPYC).", "Together these used 43 vCPU-minutes.", "Of these, the runs added for a study of the band edges with spin–orbit coupling (methods run: r²SCAN, r²SCAN+SOC) used 19 vCPU-minutes.", "A calculation may also rest on runs that weren't added for it."]}}